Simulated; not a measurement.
{"formula": "MnPd5Au2", "space_group": "Pbam", "property": "electric field gradients and quadrupole couplings", "method": {"name": "r²SCAN", "program": "our DFT code", "known_error": "These runs use our DFT code's usual PAW data, as the ground state did."}, "notes": ["The gradients are for atoms at rest. Vzz is the tensor's principal value of largest size. A coupling is the size of eQVzz/h, for the isotope's tabulated quadrupole moment Q (Stone, IAEA, INDC(NDS)-0833, 2021). A site's number counts its element's sites in the structure's order.", "Spin–orbit coupling is left out, which can move the gradients at and beside Au. In our tests it moved some heavy elements' by next to nothing, and Bi's in Bi₂Se₃ by over half.", "The gradients are those of the magnetic state, whose order, uneven filling of the orbitals or slight distortion can give a site a gradient or an asymmetry that the structure's symmetry forbids. Where it makes a site's atoms differ, the largest is given. An NQR line leaves out the hyperfine field of that order, which would split it.", "The remaining notes are on the crystal's structure and ground state.", "r²SCAN can give a metal moments that are too large, or that the real one lacks, and can choose the wrong order."], "caution": "Some of these results are doubtful; see the notes after them.", "structure": {"cell": {"a": 5.584, "b": 11.154, "c": 3.987}, "sites": [["Mn", "2a", 0, 0, 0], ["Pd", "2c", 0, 0.5, 0], ["Pd", "4g", 0.006, 0.2471, 0], ["Pd", "4h", 0.2421, 0.8778, 0.5], ["Au", "4h", 0.2443, 0.6257, 0.5]], "relaxed_in": "r²SCAN", "starting_structure": "a guess, made by putting other elements into another crystal's structure, and relaxing or resizing it with learned potentials"}, "values": {"sites": {"Mn": {"Vzz_1e21_V_per_m2": 0.55, "asymmetry": 0.69, "isotope": "55Mn", "quadrupole_coupling_size_MHz": 4.39, "highest_NQR_line_MHz": 1.22}, "Pd1": {"Vzz_1e21_V_per_m2": 3.26, "asymmetry": 0.46, "isotope": "105Pd", "quadrupole_coupling_size_MHz": 52.0, "highest_NQR_line_MHz": 15.0}, "Pd2": {"Vzz_1e21_V_per_m2": 1.84, "asymmetry": 0.17, "isotope": "105Pd", "quadrupole_coupling_size_MHz": 29.4, "highest_NQR_line_MHz": 8.77}, "Pd3": {"Vzz_1e21_V_per_m2": -1.92, "asymmetry": 0.52, "isotope": "105Pd", "quadrupole_coupling_size_MHz": 30.7, "highest_NQR_line_MHz": 8.79}, "Au": {"Vzz_1e21_V_per_m2": -4.27, "asymmetry": 0.21, "Vzz_axis": "at 50° to its shortest bond (to Pd)", "isotope": "197Au", "quadrupole_coupling_size_MHz": 56.5, "highest_NQR_line_MHz": 28.5}}}, "ground_state": {"method": "r²SCAN", "program": "our DFT code", "energy_above_hull_meV_per_atom": 0, "magnetic_order": "antiferromagnetic"}, "notes_on_the_results": {"notes": ["By Löwdin's projections in our DFT code, Au's d orbitals hold 9.71 electrons, and dxy + dx²−y² − (dxz + dyz)/2 − dz² is 0.00, with z along the axis of Vzz. These counts move charge from anions to cations, so they compare only between sites with like neighbours, and to about 0.03 electron. A positive imbalance makes Vzz more positive, but uneven p orbitals, which aren't counted, often outweigh it.", "The gradient at Pd1, Pd2 and Pd3 is what is left of large parts that cancel. In our repeats of gradients over 0.3 × 10²¹ V/m² that passed our other checks, our DFT code's and VASP's sizes differed by over a quarter at 3 of 36 sites of Pd.", "The gradient at Au is less sure than the known error says. Those of linear gold(I) were 11 to 38% too small, and those of square-planar gold(III) up to 1.9 mm/s off, most of all where the measured one is near zero.", "At Mn, Pd1, Pd2 and Pd3, a coarser mesh of k-points may change the gradient by up to a quarter, or by 0.04 × 10²¹ V/m² where it is small."]}, "run_times": {"this_property": ["Our DFT code, r²SCAN single point with electric field gradients (16 atoms, 704 k-points, spin-polarised): 4.2 min on 16 vCPUs (Intel Xeon).", "Our DFT code, r²SCAN single point with electric field gradients on a coarser k-mesh as a check (16 atoms, 378 k-points, spin-polarised): 2.2 min on 16 vCPUs (Intel Xeon).", "Our DFT code, r²SCAN single point (16 atoms, 378 k-points, spin-polarised): 2.8 min on 16 vCPUs (Intel Xeon).", "Together these used 2.4 vCPU-hours."]}}